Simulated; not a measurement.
{"formula": "FeP2TeO8", "space_group": "P-1", "property": "effective masses", "method": {"name": "r²SCAN+U without spin–orbit coupling or phonons, as the bare bands' conductivity masses, averaged over each edge's carriers at 300 K", "program": "The DFT code and BoltzTraP2 26.3.1"}, "notes": ["A carrier's mass is the harmonic mean over directions.", "The distance to the next band is the least at one k-point, among the states within 0.1 eV of the edge.", "Spin–orbit coupling on its heavy atoms can change the masses markedly.", "The moments are held in their order, which a real crystal may have lost at 300 K. Another order, even of nearly the same energy, can halve or double a heavy mass.", "Values are capped at 50 mₑ. A heavier mass is only rough, and the interpolation's noise can make it far too light.", "These masses can depend strongly on the U, and with the same U two codes differed by a quarter in one of our tests. Real carriers in such a crystal may hop as small polarons, which are left out.", "The remaining notes are on the crystal's structure and ground state.", "In our tests on oxides, the gap in r²SCAN with a U missed measured ones by 0.5 eV on average, and was about as often too wide as too narrow.", "r²SCAN+U can choose the wrong magnetic order, or give one to a crystal that really has none."], "caution": "Some of these results are doubtful; see the notes after them.", "structure": {"cell": {"a": 4.92, "b": 7.073, "c": 9.824, "alpha": 88.54, "beta": 82.3, "gamma": 88.83}, "sites": [["Fe", "2i", 0.071, 0.1864, 0.2717], ["P", "2i", 0.1076, 0.7499, 0.3956], ["P", "2i", 0.3629, 0.7203, 0.9121], ["Te", "2i", 0.4123, 0.2822, 0.8037], ["O", "2i", 0.1101, 0.75, 0.5478], ["O", "2i", 0.1813, 0.2902, 0.6373], ["O", "2i", 0.2154, 0.8824, 0.8491], ["O", "2i", 0.2416, 0.9245, 0.3177], ["O", "2i", 0.2622, 0.5363, 0.845], ["O", "2i", 0.2767, 0.6973, 0.0699], ["O", "2i", 0.3173, 0.5904, 0.3293], ["O", "2i", 0.3275, 0.2671, 0.1104]], "relaxed_in": "r²SCAN+U (U = 2.5 eV on Fe)", "starting_structure": "a calculated one from the Alexandria database"}, "values": {"electron_mass_mₑ": 2.4, "electron_masses_by_direction_mₑ": {"at 3° from the normal to the bc plane": 1.2, "at 13° from [011]": 2.9, "at 6° from [01−1]": 14}, "electron_density_of_states_mass_mₑ": 3.3, "effective_density_of_conduction_states_at_300_K_per_cm3": 1.5e+20, "distance_to_the_next_conduction_band_of_its_spin_eV": 0.03, "hole_mass_mₑ": "over 50", "hole_masses_by_direction_mₑ": {"at 5° from [101]": "over 50", "at 22° from b": "over 50", "at 28° from the normal to the bc plane": "over 50"}, "hole_density_of_states_mass_mₑ": 29, "effective_density_of_valence_states_at_300_K_per_cm3": 3.9e+21, "distance_to_the_next_valence_band_of_its_spin_eV": 0.01}, "ground_state": {"method": "r²SCAN+U", "program": "dft", "energy_above_hull_meV_per_atom": 46, "magnetic_order": "antiferromagnetic"}, "notes_on_the_results": {"notes": ["Holes: 750 mₑ at 5° from [101], 1500 at 22° from b and 1900 at 28° from the normal to the bc plane, with a harmonic mean of 1200. Their density-of-states mass, with all bands and valleys, is 28.9 mₑ. At the edge's own wavevector, the next band of its spin lies 0.02 eV lower. Among the states within 0.1 eV of the edge, that vertical distance falls to about 0.01 eV.", "The magnetic cell is twice as large as the crystal's primitive cell. That folds the bands, so the next band can be the same one, brought from another wavevector."], "on_the_method": {"known_error": "We have no test on magnets or on bands as narrow as its holes', whose masses depend strongly on the functional and the U, and whose real carriers often hop as small polarons."}}, "run_times": {"this_property": ["r²SCAN+U single point with band energies, 6 runs (48 atoms, 60 k-points, spin-polarised): from 70 s (bands at 1 k-point) to 7.1 min (bands at 320 k-points) on 16 vCPUs (AMD EPYC), summing to 25 min.", "BoltzTraP2, band interpolation and Boltzmann transport (48 atoms, 12 bands, 515 irreducible k-points): 8 s on 4 vCPUs (AMD EPYC).", "Together these used 6.7 vCPU-hours."]}}